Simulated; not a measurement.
{"formula": "Gd3ScO6", "space_group": "Cmc2_1", "property": "electric field gradients and quadrupole couplings", "method": {"name": "r²SCAN", "program": "dft", "known_error": "In our tests on 74 crystals, none a known magnet or with a U, 83 quadrupole couplings lay typically 10% from the measured ones, but small ones can be far off, and in four salts with nearly degenerate d orbitals Fe's Mössbauer splittings were mostly 1.6 to 3 times too large."}, "notes": ["The gradients are for atoms at rest. Vzz is the tensor's principal value of largest size. A coupling is the size of eQVzz/h, for the isotope's tabulated quadrupole moment Q (Stone, IAEA, INDC(NDS)-0833, 2021). A site's number counts its element's sites in the structure's order.", "Spin–orbit coupling is left out, which can move the gradients at and beside Gd. In our tests it moved some heavy elements' by next to nothing, and Bi's in Bi₂Se₃ by over half.", "The gradient at Gd1 and Gd2 is less sure than the known error says: in our tests on three metals, Gd's was 0.4 to 1.6 times the measured one.", "The gradients are those of the magnetic state, whose order, uneven filling of the orbitals or slight distortion can give a site a gradient or an asymmetry that the structure's symmetry forbids. Where it makes a site's atoms differ, the largest is given. An NQR line leaves out the hyperfine field of that order, which would split it.", "The remaining notes are on the crystal's structure and ground state.", "The gap in r²SCAN is typically 20 to 30% too narrow, by our tests.", "r²SCAN can choose the wrong magnetic order, or give one to a crystal that really has none."], "caution": "Some of these results are doubtful; see the notes after them.", "structure": {"cell": {"a": 9.063, "b": 11.091, "c": 5.597}, "sites": [["Gd", "4a", 0, 0.1033, 0], ["Gd", "8b", 0.1993, 0.3877, 0.0514], ["Sc", "4a", 0, 0.3392, 0.5671], ["O", "4a", 0, 0.2777, 0.2264], ["O", "4a", 0, 0.4827, 0.8234], ["O", "8b", 0.1548, 0.25, 0.7412], ["O", "8b", 0.1599, 0.0135, 0.2743]], "relaxed_in": "r²SCAN", "starting_structure": "a calculated one from the Open Quantum Materials Database"}, "values": {"sites": {"Gd1": {"Vzz_1e21_V_per_m2": -14.0, "asymmetry": 0.08, "isotope": "155Gd", "quadrupole_coupling_size_MHz": 429, "highest_NQR_line_MHz": 215}, "Gd2": {"Vzz_1e21_V_per_m2": 18.6, "asymmetry": 0.79, "isotope": "155Gd", "quadrupole_coupling_size_MHz": 570, "highest_NQR_line_MHz": 313}, "Sc": {"Vzz_1e21_V_per_m2": -6.02, "asymmetry": 0.81, "Vzz_axis": "towards a neighbouring O", "isotope": "45Sc", "quadrupole_coupling_size_MHz": 32.0, "highest_NQR_line_MHz": 6.39}, "O1": {"Vzz_1e21_V_per_m2": -1.3, "asymmetry": 0.54, "isotope": "17O", "quadrupole_coupling_size_MHz": 0.806, "highest_NQR_line_MHz": 0.23}, "O2": {"Vzz_1e21_V_per_m2": -2.22, "asymmetry": 0.6, "isotope": "17O", "quadrupole_coupling_size_MHz": 1.38, "highest_NQR_line_MHz": 0.389}, "O3": {"Vzz_1e21_V_per_m2": 1.21, "asymmetry": 0.81, "isotope": "17O", "quadrupole_coupling_size_MHz": 0.746, "highest_NQR_line_MHz": 0.204}, "O4": {"Vzz_1e21_V_per_m2": -1.1, "asymmetry": 0.09, "isotope": "17O", "quadrupole_coupling_size_MHz": 0.68, "highest_NQR_line_MHz": 0.204}}}, "ground_state": {"method": "r²SCAN", "program": "dft", "energy_above_hull_meV_per_atom": 58, "magnetic_order": "antiferromagnetic", "kind_of_order_is_decided_in_this_method": false}, "notes_on_the_results": {"notes": ["Where the asymmetry is near 1, Vzz's sign and axis say little.", "The remaining notes are on the crystal's structure and ground state.", "The crystal lies 58 meV per atom above another structure of this formula, one built by analogy with a form of Ho₃ScO₆, in space group R-3.", "The magnetic order is undecided, since the lowest states are too close to rank with confidence.", "The gap depends on the order: in r²SCAN and on the same k-points, another state, with a net moment of 7.0 μB per formula unit, has a gap that is 0.08 eV narrower."]}, "run_times": {"this_property": ["r²SCAN single point with electric field gradients (20 atoms, 128 k-points, spin-polarised): 56 s on 16 vCPUs (AMD EPYC)."]}}